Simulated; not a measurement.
{"formula": "Co3Al", "space_group": "Pm-3m", "property": "relaxed structure and formation energy", "method": {"name": "r²SCAN", "program": "dft", "known_error": "On magnetic metals in our tests, it missed measured formation enthalpies by 0.08 eV per atom and volumes by 2% on average. Its competing phases and elements may have used any of our builds. Put on one zero, their energies agreed within 0.13 meV per atom in nine of ten, but about one magnetic run in fifty ended in another state."}, "notes": ["A learned potential took the relaxation's first steps, and DFT finished it. No distortion of lower symmetry was looked for, except any that an order of spins or orbitals brings, so the crystal may be unstable against one.", "The hull is built from a list of measured and predicted phases of these elements, in the same method. Most of those were relaxed by a learned potential and then loosely by DFT, which in a few left the potential's cell as it was.", "In our tests the cohesive energies of 22 transition metals missed by 0.4 eV per atom on average, and a compound carries its elements' errors in proportion.", "The states at the Fermi level are averaged over about 0.1 eV.", "The formation energy is relative to ferromagnetic fcc Co (lower in r²SCAN than its usual form) and fcc Al.", "The relaxed crystal is itself among the listed phases, one from the Materials Project.", "r²SCAN puts the magnetic metals Cr, Fe and Co too low in energy beside many of their compounds, so one that has been made can seem unstable, most of all where that element is among its competing phases. In our tests, the formation energies of CoSb, Co₂P, Zr₂Co, HfCo₂, FeGe, FeSi and Cr₃Si lay about 0.1 to 0.2 eV per atom above measured ones, but those of Pt's alloys with Cr or Fe (CrPt₃, FePt, FePt₃ and Fe₃Pt) lay about as far below.", "r²SCAN can give a metal moments that are too large, or that the real one lacks, and can choose the wrong order."], "structure": {"cell": {"a": 3.586}, "sites": [["Co", "3c", 0, 0.5, 0.5], ["Al", "1a", 0, 0, 0]], "relaxed_in": "r²SCAN", "before_relaxation": {"source": "a calculated one from the Open Quantum Materials Database", "space_group": "Pm-3m", "cell": {"a": 3.561}, "sites": [["Co", "3c", 0, 0.5, 0.5], ["Al", "1a", 0, 0, 0]]}}, "values": {"formation_energy_eV_per_atom": -0.162, "energy_above_hull_meV_per_atom": 107, "cohesive_energy_eV_per_atom": 4.6, "band_gap_eV": 0.0, "states_at_fermi_level_per_eV_per_atom": 0.56, "unenhanced_sommerfeld_coefficient_mJ_per_K2_per_mol_of_atoms": 1.33, "density_g_per_cm3": 7.34, "volume_Å3_per_atom": 11.53, "magnetic_order": "ferromagnetic", "kind_of_order_is_decided_in_this_method": true, "net_moment_μB_per_formula_unit": 4.57, "dimensions_of_bonding": 3, "is_polar": false, "nearest_neighbours_Å": {"Co–Al": 2.54, "Co–Co": 2.54}, "neighbours": {"Co": "8 Co at 2.54 Å and 4 Al at 2.54 Å [cuboctahedron]", "Al": "12 Co at 2.54 Å [cuboctahedron]"}, "shortest_distances_of_other_pairs_Å": {"Al–Al": 3.59}, "lowest_mixture_of_other_formulas": [{"formula": "CoAl", "space_group": "Pm-3m", "share_of_atoms": 0.5, "formation_energy_eV_per_atom": -0.537, "structure_is_from": "the Materials Project"}, {"formula": "Co", "share_of_atoms": 0.5}], "energy_above_that_mixture_meV_per_atom": 107}, "notes_on_the_results": {"notes": ["Another structure of this formula, one built by analogy with a form of Fe₃Al, in space group Fm-3m, lies 63 meV per atom below the crystal. That structure has a formation energy of −0.225 eV per atom and 11.2 Å³ per atom, and is listed with 4 atoms in its primitive cell. On its own mesh of k-points, that structure's gap is zero in r²SCAN."]}, "run_times": {"relaxation_and_ground_state": ["The learned potential PET-OMat, first guess at the structure, which DFT may not use (4 atoms): 14 s on 4 vCPUs (AMD EPYC).", "r²SCAN single point, 11 runs: from 7 s (4 atoms, 686 k-points, light settings) to 51 s (8 atoms, 968 k-points, spin-polarised) on 4 vCPUs (Intel Xeon), summing to 3.1 min.", "r²SCAN single point, 2 runs (16 atoms, spin-polarised): 6 s (256 k-points, light settings) and 12 s (500 k-points) on 16 vCPUs.", "r²SCAN relaxation (4 atoms, 864 k-points, spin-polarised, 5 steps): 16 s on 4 vCPUs (Intel Xeon).", "r²SCAN relaxation, 4 runs (spin-polarised): from 5 s (4 atoms, 4,394 k-points, 5 steps) to 21 s (16 atoms, 242 k-points, 7 steps) on 16 vCPUs, summing to 49 s.", "r²SCAN single point with band energies (4 atoms, 4,394 k-points, bands at 176 k-points, spin-polarised): 33 s on 4 vCPUs (Intel Xeon).", "Together these used 34 vCPU-minutes."]}}